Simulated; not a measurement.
{"formula": "C4H10CuN2O4", "space_group": "C2/m", "property": "effective masses", "method": {"name": "r²SCAN+rVV10 without spin–orbit coupling or phonons, as the bare bands' conductivity masses, averaged over each edge's carriers at 300 K", "program": "The DFT code and BoltzTraP2 26.3.1", "known_error": "We have no test on magnets or on bands as narrow as its electrons' and holes', whose masses depend strongly on the functional, and whose real carriers often hop as small polarons."}, "notes": ["A carrier's mass is the harmonic mean over directions.", "The distance to the next band is the least at one k-point, among the states within 0.1 eV of the edge.", "The masses are averaged over magnetic domains.", "The moments are held in their order, which a real crystal may have lost at 300 K. Another order, even of nearly the same energy, can halve or double a heavy mass.", "Values are capped at 50 mₑ. A heavier mass is only rough, and the interpolation's noise can make it far too light.", "The remaining notes are on the crystal's structure and ground state.", "r²SCAN binds monovalent Cu in oxides too weakly against divalent Cu and the metal, by about 0.1 eV for each Cu atom in our test against measurement. So it makes Cu₂O unstable against CuO and Cu, though the real one is stable.", "Without a U, the gap in r²SCAN+rVV10 of a compound with moments on an open d shell can be several times too narrow.", "r²SCAN+rVV10 can choose the wrong magnetic order, or give one to a crystal that really has none."], "caution": "Some of these results are doubtful; see the notes after them.", "values": {"electron_mass_mₑ": 27, "electron_masses_by_direction_mₑ": {"at 3° from a": 14, "along b": 42, "at 3° from the normal to the ab plane": "over 50"}, "electron_mass_within_layers_mₑ": 23, "electron_density_of_states_mass_mₑ": 11, "effective_density_of_conduction_states_at_300_K_per_cm3": 9.2e+20, "distance_to_the_next_conduction_band_of_its_spin_eV": 0.0, "hole_mass_mₑ": 22, "hole_masses_by_direction_mₑ": {"at 11° from the normal to the bc plane": 13, "at 11° from c": 32, "along b": 36}, "hole_mass_within_layers_mₑ": 18, "hole_density_of_states_mass_mₑ": 10, "effective_density_of_valence_states_at_300_K_per_cm3": 8.3e+20, "distance_to_the_next_valence_band_of_its_spin_eV": 0.0}, "structure": {"cell": {"a": 13.462, "b": 7.116, "c": 8.652, "beta": 124.09}, "sites": [["N", "8j", 0.1667, 0.2236, 0.1714], ["H", "8j", 0.0853, 0.3785, 0.6728], ["H", "8j", 0.109, 0.1207, 0.5517], ["H", "8j", 0.0884, 0.1721, 0.1467], ["H", "8j", 0.1813, 0.1582, 0.0809], ["H", "8j", 0.2311, 0.1774, 0.3026], ["Cu", "4i", 0.341, 0, 0.8554], ["C", "4i", 0.067, 0, 0.5719], ["C", "4i", 0.1002, 0, 0.7709], ["C", "4i", 0.4352, 0, 0.6519], ["C", "4i", 0.473, 0, 0.3962], ["O", "4i", 0.0208, 0, 0.8023], ["O", "4i", 0.2129, 0, 0.9034], ["O", "4i", 0.3256, 0, 0.5277], ["O", "4i", 0.478, 0, 0.8264]], "relaxed_in": "r²SCAN+rVV10", "starting_structure": "a measured one from the Crystallography Open Database"}, "ground_state": {"method": "r²SCAN+rVV10", "program": "dft", "energy_above_hull_meV_per_atom": 97, "magnetic_order": "antiferromagnetic"}, "notes_on_the_results": {"notes": ["Electrons: 13.5 mₑ at 3° from a, 42.4 along b and 77 at 3° from the normal to the ab plane, with a harmonic mean of 27.1. Within the layers the mass runs from 13.5 mₑ at 3° from a to 77 at 3° from the normal to the ab plane, with a harmonic mean of 23.0, or 21.2 with the heavier counted as 50. Their density-of-states mass, with all bands and valleys, is 11.1 mₑ. At the edge's own wavevector, the next band of its spin lies 0.11 eV higher. Among the states within 0.1 eV of the edge, that vertical distance falls to zero.", "The gap of these bands, 1.80 eV, is well under HSE06's, 4.13, but HSE06 can overstate the gaps of such compounds, so either may be the nearer.", "The magnetic cell is twice as large as the crystal's primitive cell. That folds the bands, so the next band can be the same one, brought from another wavevector.", "The remaining notes are on the crystal's structure and ground state.", "Its volume ends 6% smaller than in the measured structure from which it began. The calculation leaves out thermal and zero-point expansion."]}, "run_times": {"this_property": ["r²SCAN+rVV10 single point with band energies, 5 runs (84 atoms, 64 k-points, spin-polarised): from 48 s (bands at 7 k-points) to 4.5 min (bands at 320 k-points) on 16 vCPUs (AMD EPYC), summing to 13 min.", "BoltzTraP2, band interpolation and Boltzmann transport (84 atoms, 10 bands, 173 irreducible k-points): 3 s on 4 vCPUs (Intel Xeon).", "Together these used 3.5 vCPU-hours."]}}